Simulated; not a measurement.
{"formula": "BaMnAm2S5", "space_group": "I4/mcm", "property": "relaxed structure and formation energy", "method": {"name": "r²SCAN", "program": "dft", "known_error": "On compounds of Pa to Cm in our tests, with or without rVV10, it missed over 50 measured formation enthalpies by 0.07 to 0.08 eV per atom and 147 volumes by 2.2% on average."}, "notes": ["DFT took every step of the relaxation. No distortion of lower symmetry was looked for, except any that an order of spins or orbitals brings, so the crystal may be unstable against one.", "The values with spin–orbit coupling rest on a further run, with no atom moved and the spins started along c. All the others leave it out. With Pa to Cm we haven't tested the coupling's effect on the formation energy against measurement, and it can differ much between functionals and between programs.", "The hull is built from a list of measured and predicted phases of these elements, in the same method. Most of those were relaxed by a learned potential and then loosely by DFT, which in a few left the potential's cell as it was.", "In our tests the cohesive energies of 22 transition metals missed by 0.4 eV per atom on average, and a compound carries its elements' errors in proportion.", "In our tests the cohesive energies of Th to Cm missed by up to 1 eV per atom.", "The density takes Am's mass number as 243.", "The states at the Fermi level are averaged over about 0.1 eV.", "A label such as S1 counts that element's sites, in the structure's order.", "Our list of phases has no other structure of this formula, so none was compared.", "Nearly all the compounds of Am from which the hull is built are copies of like elements' compounds, so a missing competing phase is likelier than usual.", "A partly filled 5f shell has several states in r²SCAN, and a calculation can end in one that is up to 0.1 eV per atom above the lowest, with another gap and another ranking of the magnetic orders. In our tests against measurement, r²SCAN bound trivalent americium too weakly, by about 0.8 eV for each Am atom, and tetravalent by 0.4. So it can make americium divalent where it really isn't.", "The moments on americium are the spins alone, without the orbital moment. In trivalent americium, the usual kind, the orbital moment cancels the spin, so americium may really have no moment.", "Americium has no stable isotope, so this crystal is radioactive.", "r²SCAN puts the filled 5f levels of americium too high and the empty ones too low, which can close a gap, and then makes its magnetic order unreliable.", "Without a U, r²SCAN can turn an insulating sulfide or selenide with moments into a metal, as r²SCAN did GaV₄S₈ in our tests, though most such metals had no gap in HSE06 either.", "r²SCAN can give a metal moments that are too large, or that the real one lacks, and can choose the wrong order."], "values": {"formation_energy_eV_per_atom": -1.9, "energy_above_hull_meV_per_atom": 26, "cohesive_energy_eV_per_atom": 4.63, "band_gap_eV": 0.0, "states_at_fermi_level_per_eV_per_atom": 0.81, "unenhanced_sommerfeld_coefficient_mJ_per_K2_per_mol_of_atoms": 1.92, "density_g_per_cm3": 6.63, "volume_Å3_per_atom": 23.36, "magnetic_order": "ferromagnetic", "kind_of_order_is_decided_in_this_method": true, "net_moment_μB_per_formula_unit": 17.0, "formation_energy_with_spin_orbit_eV_per_atom": -1.926, "band_gap_with_spin_orbit_eV": 0.0, "states_at_fermi_level_with_spin_orbit_per_eV_per_atom": 0.85, "dimensions_of_bonding": 3, "is_polar": false, "nearest_neighbours_Å": {"Mn–S": 2.3, "Am–S": 2.77, "Ba–S": 3.37}, "neighbours": {"Ba": "10 S (8 at 3.37 and 2 at 3.43 Å)", "Mn": "4 S at 2.30 Å [MnS₄ tetrahedron, angles 93 to 118°]", "Am": "8 S (2 at 2.77, 2 at 2.93 and 4 at 3.08 Å)", "S1": "4 Am at 2.93 Å and 2 Ba at 3.43 Å", "S2": "1 Mn at 2.30 Å, 3 Am (1 at 2.77 and 2 at 3.08 Å) and 2 Ba at 3.37 Å"}, "shortest_distances_of_other_pairs_Å": {"Am–Am": 3.61, "Mn–Am": 3.88, "Ba–Mn": 3.91}, "lowest_mixture_of_other_formulas": [{"formula": "Am3S4", "space_group": "I-43d", "share_of_atoms": 0.518, "formation_energy_eV_per_atom": -2.149, "structure_is_by_analogy": true}, {"formula": "BaMnS2", "space_group": "Pnma", "share_of_atoms": 0.296, "formation_energy_eV_per_atom": -1.811, "structure_is_from": "the Materials Project"}, {"formula": "BaMnS3", "space_group": "Pnma", "share_of_atoms": 0.185, "formation_energy_eV_per_atom": -1.486, "structure_is_from": "OQMD"}], "energy_above_that_mixture_meV_per_atom": 26}, "structure": {"cell": {"a": 7.826, "c": 13.731}, "sites": [["Ba", "4a", 0, 0, 0.25], ["Mn", "4b", 0, 0.5, 0.25], ["Am", "8h", 0.1633, 0.6633, 0], ["S", "4c", 0, 0, 0], ["S", "16l", 0.151, 0.651, 0.3652]], "relaxed_in": "r²SCAN", "before_relaxation": {"source": "a guess, made by putting other elements into another crystal's structure, with its cell estimated from like compounds, by learned potentials and a fit to DFT's volumes", "space_group": "I4/mcm", "cell": {"a": 7.869, "c": 13.671}, "sites": [["Ba", "4a", 0, 0, 0.25], ["Mn", "4b", 0, 0.5, 0.25], ["Am", "8h", 0.1613, 0.6613, 0], ["S", "4c", 0, 0, 0], ["S", "16l", 0.1496, 0.6496, 0.3683]]}}, "notes_on_the_results": {"notes": ["Through its 10 S, Ba shares faces with 8 Am, edges with 4 Ba and 4 Mn, and corners with 2 Ba and 8 Am. Through its 4 S, Mn shares edges with 4 Ba and 4 Am, and corners with 4 Am. Through its 8 S, Am shares faces with 4 Ba and 5 Am, edges with 2 Mn, and corners with 4 Ba, 2 Mn and 2 Am.", "The formation energy is relative to bcc Ba, antiferromagnetic δ-Mn (lower in r²SCAN than its usual form), distorted double hcp Am (antiferromagnetic in r²SCAN, unlike the real metal) and orthorhombic S₈.", "The relaxed crystal is itself among the listed phases, one built by analogy with a form of BaNd₂MnS₅."]}, "run_times": {"relaxation_and_ground_state": ["r²SCAN single point, 2 runs (18 atoms, spin-polarised): 63 s (75 k-points, light settings) and 79 s (3×3×3 k-mesh) on 4 vCPUs (Intel Xeon).", "r²SCAN single point, 18 runs (spin-polarised): from 27 s (18 atoms, 5×5×5 k-mesh, light settings) to 3.9 min (36 atoms, 64 k-points, light settings) on 16 vCPUs (Intel Xeon), summing to 26 min.", "r²SCAN relaxation, 2 runs (18 atoms, 5×5×5 k-mesh, spin-polarised): 2.4 min (5 steps) and 4.0 min (6 steps) on 16 vCPUs (Intel Xeon).", "r²SCAN single point with band energies, 2 runs (18 atoms, 245 k-points, spin-polarised): 69 s (bands at 3 k-points) and 99 s (bands at 70 k-points) on 16 vCPUs (Intel Xeon).", "r²SCAN single point with density of states (18 atoms, 75 k-points, 600-point k-mesh for the density of states, spin-polarised): 56 s on 16 vCPUs (Intel Xeon).", "r²SCAN+SOC single point with density of states (18 atoms, 75 k-points, 600-point k-mesh for the density of states): 7.7 min on 16 vCPUs (Intel Xeon).", "Together these used 12 vCPU-hours."]}}